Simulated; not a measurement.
{"formula": "Ca3GaN3", "space_group": "Cmce", "property": "orbital make-up of the electronic states", "method": {"name": "r²SCAN, with Löwdin's projections of the states", "program": "our DFT code", "known_error": "In our tests on 61 crystals, our DFT code and VASP agreed within 0.05 eV on a centre and 1 point on a share nine times in ten, but another choice of orbitals often changes a share by 10 to 60% of itself, and typically moves a centre by 0.1 eV, or by 0.3 for an early metal's d and 0.7 for a metal's p."}, "notes": ["Our DFT code projects the states on free atoms' orbitals, made orthogonal by Löwdin's method, and our own script averages over energy, so counts and shares are approximate.", "A shell's centre is the mean energy of the middle 80% of its filled states, over all its element's atoms, and its marks are the means around their 10% and 90% points. Its count includes its share of the bonds, so a formally empty shell has one too.", "Energies are from the valence-band top, and states are counted down to −12 eV, or −17 for Ga 4s. A shell may have gaps between its marks, so its centre is a mean and needn't be a level. Weight in a distant band can pull a mark far out, and the centre too.", "The shares of the highest filled and the lowest empty state are means over any states that are degenerate with them. Those within 0.3 eV can differ, since a flatter band nearby can outweigh that state.", "The rest of the states lies in shells that aren't named, such as most elements' outer s, or in no orbital, as between the atoms. Most metals' empty p shells aren't projected on, so their neighbours' counts and shares take in part of that weight.", "The empty d shell of Ca is projected on for the shares, and not for the counts.", "The d shell of Ca is wide enough to take in part of the neighbours' states, so its weight in the filled states can be too high.", "The remaining notes are on the crystal's structure and ground state.", "The gap in r²SCAN is typically 20 to 30% too narrow, by our tests."], "caution": "Some of these results are doubtful; see the notes after them.", "structure": {"cell": {"a": 15.017, "b": 5.59, "c": 9.718}, "sites": [["Ca", "8f", 0, 0.1363, 0.1575], ["Ca", "16g", 0.1807, 0.1477, 0.8648], ["Ga", "8d", 0.4104, 0, 0], ["N", "8f", 0, 0.2113, 0.4034], ["N", "16g", 0.1588, 0.2176, 0.6183]], "relaxed_in": "r²SCAN", "starting_structure": "a calculated one from the Alexandria database"}, "values": {"filled_shells": {"Ga 4s": {"electrons_per_atom": 0.8, "centre_eV": -7.34, "lower_mark_eV": -14.2, "upper_mark_eV": -4.3}, "Ga 4p": {"electrons_per_atom": 1.3, "centre_eV": -3.71, "lower_mark_eV": -11.9, "upper_mark_eV": -1.6}, "N 2p": {"electrons_per_atom": 4.7, "centre_eV": -1.35, "lower_mark_eV": -3.7, "upper_mark_eV": -0.3}}, "shares_within_0.3_eV_of_the_valence_band_top_percent": {"N 2p": 86, "Ca 3d": 10, "the rest": 4}, "shares_within_0.3_eV_of_the_conduction_band_bottom_percent": {"Ca 3d": 85, "N 2p": 5, "Ga 4s": 4, "Ga 4p": 1, "the rest": 6}, "shares_of_the_highest_filled_state_percent": {"N 2p": 93, "Ca 3d": 3, "the rest": 4}, "shares_of_the_lowest_empty_state_percent": {"Ca 3d": 86, "N 2p": 5, "Ga 4s": 4, "the rest": 5}}, "ground_state": {"method": "r²SCAN", "program": "our DFT code", "energy_above_hull_meV_per_atom": 61, "magnetic_order": "none"}, "notes_on_the_results": {"notes": ["What a shell has below the lowest energy that is counted, as in the 2s bands of N, O and F, is left out, so its count can be short. That limit may run through a band here, so the marks and centres of Ga 4p may depend on it.", "The remaining notes are on the crystal's structure and ground state.", "The crystal lies 61 meV per atom above another structure of this formula, one from the Materials Project in space group P6_3/m."]}, "run_times": {"this_property": ["Our DFT code, r²SCAN single point with density of states, 2 runs (28 atoms, 75 k-points, 726-point k-mesh for the density of states): 46 to 81 s each on 16 vCPUs.", "Of these, the runs added for the analysis of the shells (methods run: r²SCAN) used 22 vCPU-minutes.", "Of these, the runs added for the analysis of the band edges (methods run: r²SCAN) used 12 vCPU-minutes.", "A calculation may also rest on runs that weren't added for it."]}}